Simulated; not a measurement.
{"formula": "Rb2NbSe2S", "space_group": "C2/m", "property": "Bader charges", "method": {"name": "r²SCAN+rVV10, with Bader's analysis of the density", "program": "our DFT code", "known_error": "In our tests on over 100 crystals, our DFT code's and VASP's mean charges of an element differed by 0.01 e in the median, and by about 0.3 e at most, in perchlorates, where our DFT code's match a calculation with all the electrons."}, "notes": ["A Bader charge is not an oxidation state: in a salt it's usually smaller, and in an alloy it also counts how the atoms share the space.", "Our own script averages the atoms' charges, and gives any maximum of the density on a bond between two like atoms of a non-metal or metalloid to those atoms."], "caution": "The crystal's structure or ground state is in some doubt; see the notes after the results.", "values": {"mean_charges_e": {"Rb": 0.82, "Nb": 1.59, "Se": -1.08, "S": -1.07}, "mean_basin_volumes_Å3": {"Rb": 29.7, "Nb": 16.3, "Se": 46.6, "S": 34.0}}, "structure": {"cell": {"a": 14.048, "b": 7.182, "c": 10.07, "beta": 126.86}, "sites": [["Rb", "4i", 0.0831, 0, 0.3522], ["Rb", "4i", 0.2908, 0, 0.1807], ["Nb", "4i", 0.3921, 0, 0.8324], ["Se", "4i", 0.1976, 0, 0.771], ["Se", "4i", 0.3946, 0, 0.5957], ["S", "4g", 0, 0.2384, 0]], "relaxed_in": "r²SCAN+rVV10", "starting_structure": "a calculated one from the Open Quantum Materials Database"}, "ground_state": {"method": "r²SCAN+rVV10", "program": "our DFT code", "energy_above_hull_meV_per_atom": 34, "magnetic_order": "none"}, "notes_on_the_results": {"notes": ["The remaining notes are on the crystal's structure and ground state.", "At its size, the gap in r²SCAN+rVV10 is typically 20 to 40% too narrow, by our tests, and can be under half the real one."]}, "run_times": {"this_property": ["Our DFT code, r²SCAN+rVV10 single point with Bader charges (12 atoms, 108 k-points): 9 s on 16 vCPUs (AMD EPYC)."]}}